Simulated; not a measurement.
{"series": "Knocking In, kicked with one shared ligand, off bare amorphous InGaZnO₄, along the normal, after a modification (O replaced by 2 F)", "what_changes": "the coverage, and with it the site", "about": "These values are gathered from the members' own records, and the series may have further members that aren't given here. A pair of members is compared in the methods that have both. The methods disagree on it if two put it in opposite orders, each by more than any stated margin, and it's otherwise too close to tell if one is within that margin. Signs are counted likewise. A percentage is null where the mean size is within the margin. Agreement between methods doesn't show that they're right.", "quantities": [{"quantity": "the least kick that takes it off, in eV", "methods_and_checks": ["Molecular dynamics in r²SCAN in VASP, on few k-points, with each threshold found to within 3%. Where surfaces are compared, each has one site, chosen for its few bonds to the host, and beside a foreign atom if any is. It needn't be the easiest site. A group's atoms all get the same velocity, and the threshold for a recoil of just one of them could be quite different. A sample was searched again in other functionals. Three thresholds in r²SCAN were checked against electron-beam damage. A threshold's largest part is the energy to free an atom, which was checked by 24 elements' cohesive energies, without zero-point or spin–orbit terms. In r²SCAN those are a mean of 0.36 eV (6%) off, and the differences between elements 0.51 eV (25%), of which 94% have the right sign. The three thresholds meet the marks that were set beforehand, and those differences miss theirs, of 20%. Neither check has a surface of this sort, so it's unchecked."], "members": [{"member": "1 in the cell, or 0.9 per nm²: InF from atom 70, with 4 bonds to Ga and O", "r²SCAN": 12.8}, {"member": "9 in the cell, or 7.7 per nm²: InF from atom 68, with 6 bonds to F, O and Zn", "note": "InF₃ leaves. Its own record lists doubts.", "r²SCAN": 9.26}]}, {"quantity": "the frozen removal energy, in eV", "methods_and_checks": ["In VASP, on few k-points. The energy to take the kicked atoms far away with every atom frozen, theirs and the slab's, as single points on the r²SCAN structure. The slab and the free atoms are each neutral, and each the lowest that a few starting spins led to. The other methods start from r²SCAN's electronic states, and only rVV10 has long-range dispersion. Nothing relaxes, so it's more than a desorption energy. It can't be measured."], "members": [{"member": "1 in the cell, or 0.9 per nm²: InF from atom 70, with 4 bonds to Ga and O", "r²SCAN": 7.27, "r²SCAN+rVV10": 7.57, "PBEsol": 7.45, "RPBE": 5.65, "HSE06": 6.96}, {"member": "9 in the cell, or 7.7 per nm²: InF from atom 68, with 6 bonds to F, O and Zn", "note": "Its own record lists doubts.", "r²SCAN": 9.36, "r²SCAN+rVV10": 9.72, "PBEsol": 8.84, "RPBE": 7.02, "HSE06": 9.15}], "agreement": {"margin": 0.1, "all methods": {"on_each_member's_sign": {"agree": 2, "disagree": 0}, "on_each_pair's_order": {"agree": 1, "disagree": 0}}, "r²SCAN+rVV10 against r²SCAN": {"on_each_member's_sign": {"agree": 2, "disagree": 0}, "on_each_pair's_order": {"agree": 1, "disagree": 0}, "mean_difference": 0.33, "mean_absolute_difference_as_percent_of_the_mean_size": 4.0, "mean_absolute_difference_in_changes_between_members_as_percent_of_their_mean_size": 2.9}, "PBEsol against r²SCAN": {"on_each_member's_sign": {"agree": 2, "disagree": 0}, "on_each_pair's_order": {"agree": 1, "disagree": 0}, "mean_difference": -0.17, "mean_absolute_difference_as_percent_of_the_mean_size": 4.2, "mean_absolute_difference_in_changes_between_members_as_percent_of_their_mean_size": 33.5}, "RPBE against r²SCAN": {"on_each_member's_sign": {"agree": 2, "disagree": 0}, "on_each_pair's_order": {"agree": 1, "disagree": 0}, "mean_difference": -1.98, "mean_absolute_difference_as_percent_of_the_mean_size": 23.8, "mean_absolute_difference_in_changes_between_members_as_percent_of_their_mean_size": 34.4}, "HSE06 against r²SCAN": {"on_each_member's_sign": {"agree": 2, "disagree": 0}, "on_each_pair's_order": {"agree": 1, "disagree": 0}, "mean_difference": -0.26, "mean_absolute_difference_as_percent_of_the_mean_size": 3.1, "mean_absolute_difference_in_changes_between_members_as_percent_of_their_mean_size": 4.8}}}]}